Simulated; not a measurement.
{"material": "amorphous Zn₄₅In₃₄Sn₂₁ oxide", "nominal_atomic_percent": {"In": 14.29, "O": 57.98, "Sn": 8.82, "Zn": 18.91}, "how_its_cells_were_made": "The learned potential PET-MAD-S 1.6 cooled 6 melts of about 99 atoms (starting temperature 3200 to 4000 K) at 71 to 240 K/ps, with its pressure corrected to DFT's, to 45% of their starting temperature, and then to 300 K in a few ps. VASP, in r²SCAN+rVV10 without spin, then relaxed each glass's atoms and volume at 0 K. Springs kept the hot anions from pairing. So fast a quench leaves more disorder than a real glass has, and the composition may really crystallise or unmix.", "cells": 6, "density": {"method": "The volume that VASP's r²SCAN+rVV10 gave after the learned potential's quench.", "known_error": "It was 4% from the measured density (root mean square) in 45 oxide glasses and dense films.", "g_per_cm3": 6.4}, "thermal_conductivity": {"method": "Calculated by the harmonic theory of Allen and Feldman, in r²SCAN+rVV10 without spin, by our plane-wave PAW DFT code. That relaxed each cell's atoms again at its volume, to 0.003 eV/Å, and found its force constants by perturbation theory, at 500 eV and Γ. They were interpolated to 4×4×4 wavevectors, with the long-ranged forces of the Born charges. A mode's diffusivity sums its couplings to the others by the heat flux, and we gave that sum's delta function a Gaussian's standard deviation of 0.95 to 1 meV, which is four spacings of the lower half of the modes. The modes have Bose–Einstein statistics, and the structure is frozen at every temperature. Anharmonicity, the long free paths of sound waves, any electrons' heat and a film's interfaces are left out.", "known_error": "It usually reads low, and it failed its check on films. For about 55 bulk oxide glasses at room temperature, it gave a median 0.8 of the measured value, and 0.65 to 1.1 for eight in ten. About a quarter of those were measured as diffusivities, which we multiplied by our own heat capacities. For 19 oxide and nitride films the median was 0.8 too, but that range was 0.5 to 1.6, and it predicted the changes between one laboratory's films no better than assuming none. In–Zn and In–Ga–Zn oxides read 0.45 to 0.75, and no oxide of Hf or Zr could be checked. Other temperatures are nearly unchecked, and the cold values can be much lower still, as Si₃N₄'s was at 100 K.", "numerical_tests": "In tests on three to fourteen oxide cells each, other k-points, a higher cutoff or HSE06 moved the value at 300 K by under 2%. Twice the atoms moved Al₂O₃'s by 2%, and SiO₂'s by −1 ± 8%. VASP's force constants, with our own sum, agreed within 3% in two cells.", "at_300_k_w_per_m_k": 0.805, "its_standard_error_over_the_cells": 0.01, "by_cell_at_300_k_w_per_m_k": {"1": 0.816, "2": 0.84, "3": 0.785, "4": 0.742, "5": 0.829, "6": 0.814}, "thermal_diffusivity_at_300_k_mm2_per_s": 0.309, "by_temperature_w_per_m_k": {"100 K": 0.459, "150 K": 0.599, "200 K": 0.695, "250 K": 0.76, "300 K": 0.805, "400 K": 0.858, "500 K": 0.887, "600 K": 0.903}}, "minimum_thermal_conductivity": {"method": "Cahill and Pohl's formula, for comparison, with the speeds of sound from Voigt's averages of VASP's r²SCAN+rVV10 elastic constants. For those a learned potential proposed how the ions follow a strain.", "known_error": "For about 75 oxides and nitrides, the value at 300 K was a median 1.0 times the measured one, and 0.7 to 1.6 for eight in ten. Such cells' Young's moduli average about a fifth under the measured ones, so the speeds are probably a tenth low.", "longitudinal_and_transverse_speeds_km_per_s": [5.05, 2.44], "at_300_k_w_per_m_k": 0.91, "at_high_temperature_w_per_m_k": 1.0}, "thermodynamics": {"method": "Our harmonic sums over the same r²SCAN+rVV10 modes of our DFT code, at constant volume.", "known_error": "They weren't checked against measurements. They leave out anharmonicity, expansion, the glass transition and the configurational entropy.", "heat_capacity_j_per_g_k": {"100 K": 0.186, "150 K": 0.268, "200 K": 0.33, "250 K": 0.375, "300 K": 0.407, "400 K": 0.447, "500 K": 0.468, "600 K": 0.481}, "vibrational_entropy_at_300_k_j_per_k_and_mole_of_atoms": 22.3, "zero_point_energy_mev_per_atom": 60.9}, "vibrations": {"method": "Our sums over the same harmonic r²SCAN+rVV10 modes and Allen–Feldman diffusivities of our DFT code, with the cells pooled. A participation ratio is 1 where all atoms share a mode's energy equally.", "known_error": "They weren't checked against measurements. In four cells of various glasses, VASP's wavenumbers agreed within about 5 cm⁻¹ (root mean square). So small a cell describes the lowest band poorly, and overstates a localised mode's participation ratio.", "columns": ["per cent of the modes", "their mean diffusivity in mm²/s", "per cent of the conductivity at 300 K", "their mean participation ratio at Γ", "per cent of the infrared intensity at Γ, by the Born charges of every cell"], "by_wavenumber_per_cm": {"0 to 50": [1.9, 0.829, 6.4, 0.17, 0.3], "50 to 100": [9.9, 0.446, 17.8, 0.28, 1.4], "100 to 150": [12.8, 0.392, 20.0, 0.33, 2.3], "150 to 200": [9.9, 0.371, 14.2, 0.37, 4.3], "200 to 250": [8.9, 0.286, 9.4, 0.38, 5.9], "250 to 300": [7.2, 0.199, 5.1, 0.32, 9.0], "300 to 350": [6.2, 0.189, 3.9, 0.26, 11.1], "350 to 400": [6.0, 0.221, 4.2, 0.25, 15.7], "400 to 450": [6.6, 0.258, 5.0, 0.26, 14.9], "450 to 500": [7.0, 0.255, 4.8, 0.28, 13.4], "500 to 550": [6.3, 0.241, 3.8, 0.26, 7.4], "550 to 600": [6.3, 0.216, 3.1, 0.22, 6.6], "600 to 650": [5.5, 0.154, 1.7, 0.17, 3.9], "650 to 700": [3.8, 0.09, 0.6, 0.1, 2.3], "700 to 750": [1.5, 0.029, 0.1, 0.04, 1.1], "750 to 800": [0.4, 0.009, 0.0, 0.02, 0.4]}}, "dielectric_response": {"method": "Perturbation theory in r²SCAN+rVV10 by our DFT code, on a shifted 2×2×2 mesh, with the ions' part from the harmonic modes at Γ. One soft mode can dominate that part in a cell, so these are medians over every cell.", "known_error": "These weren't themselves checked against measurements. In 356 oxide cells both constants were a median 2% above those of a method in VASP, whose static constant erred by about 25% against measured oxides. That one was 1.6 to 1.8 times too high for five of nine films with much La or Zr, and only 0.4 to 0.6 of the four highest measured constants, those of Nb₂O₅, SrTa₂O₆, LaLuO₃ and a bismuth borate.", "electronic_dielectric_constant": 4.43, "static_dielectric_constant": 15.9, "mean_born_charges_e": {"In": 3.27, "O": -2.11, "Sn": 3.95, "Zn": 2.15}}, "notes_on_the_results": {"remarks": ["1 of the 6 melts showed Bragg peaks at first, and ended amorphous only when cooled again, faster."]}, "run_times": ["r²SCAN+rVV10 relaxation, perturbation theory with a field and Allen–Feldman sums in our DFT code, 6 runs (95 to 100 atoms): 677 to 856 s each on 16 vCPUs (AMD EPYC, Intel Xeon)."]}